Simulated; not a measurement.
{"formula": "C10H18O3", "space_group": "P-1", "property": "band gap", "method": {"name": "HSE06, without phonons or spin–orbit coupling, but for the values that name the coupling", "program": "dft", "known_error": "In our tests on crystals of molecules or rare-gas atoms, HSE06's gap was 2 to 4.6 eV narrower than our G₀W₀'s and 3.8 narrower than one measured band gap, though 0.3 above one edge of absorption."}, "notes": ["HSE06's band edges were sought on its k-mesh, at points where the ground state's bands lie at or near their edges, and where its own levels pointed to a narrower gap. So a place that symmetry doesn't fix is usually taken from those bands, and is only rough.", "Coordinates of k are in the reciprocal axes of the conventional cell."], "values": {"band_gap_eV": 6.76, "gap_type": "indirect", "valence_top_at": "zone-boundary point k = (0.5, 0, −0.5)", "conduction_bottom_at": "zone-boundary point k = (0.5, 0.5, 0)", "least_direct_gap_eV": 6.82, "least_direct_gap_at": "near k = (0.46, 0.37, 0.21)", "band_gap_with_spin_orbit_eV": 6.76}, "structure": {"cell": {"a": 5.62, "b": 6.119, "c": 15.518, "alpha": 88.33, "beta": 92.39, "gamma": 63.1}, "sites": [["C", "2i", 0.011, 0.293, 0.4166], ["C", "2i", 0.1954, 0.5861, 0.7381], ["C", "2i", 0.2361, 0.6164, 0.643], ["C", "2i", 0.2398, 0.8667, 0.0974], ["C", "2i", 0.2814, 0.4143, 0.9201], ["C", "2i", 0.3529, 0.7104, 0.2972], ["C", "2i", 0.4092, 0.0523, 0.8284], ["C", "2i", 0.4555, 0.3635, 0.6224], ["C", "2i", 0.4777, 0.4207, 0.7793], ["C", "2i", 0.4813, 0.2536, 0.8566], ["H", "2i", 0.0647, 0.4985, 0.7438], ["H", "2i", 0.0997, 0.7614, 0.7682], ["H", "2i", 0.1241, 0.2369, 0.5381], ["H", "2i", 0.0753, 0.4922, 0.8929], ["H", "2i", 0.0895, 0.9866, 0.1395], ["H", "2i", 0.1802, 0.7288, 0.0762], ["H", "2i", 0.2155, 0.1274, 0.7923], ["H", "2i", 0.2346, 0.9787, 0.0404], ["H", "2i", 0.2017, 0.6487, 0.3083], ["H", "2i", 0.3223, 0.7437, 0.6336], ["H", "2i", 0.2947, 0.3075, 0.9795], ["H", "2i", 0.3222, 0.5665, 0.9376], ["H", "2i", 0.2492, 0.9097, 0.2871], ["H", "2i", 0.3994, 0.9469, 0.8852], ["H", "2i", 0.4832, 0.0347, 0.6099], ["H", "2i", 0.4416, 0.0757, 0.2123], ["H", "2i", 0.4492, 0.6318, 0.4369], ["H", "2i", 0.5577, 0.5401, 0.8056], ["O", "2i", 0.0379, 0.7265, 0.5022], ["O", "2i", 0.2332, 0.2451, 0.3923], ["O", "2i", 0.3354, 0.1995, 0.6142]], "relaxed_in": "r²SCAN+rVV10", "starting_structure": "a measured one from the Crystallography Open Database"}, "ground_state": {"method": "r²SCAN+rVV10", "program": "dft", "energy_above_hull_meV_per_atom": 88, "band_gap_eV": 5.41, "magnetic_order": "none"}, "notes_on_the_results": {"notes": ["Spin–orbit coupling doesn't change the gap in r²SCAN on this structure, and so is taken not to change HSE06's.", "The remaining notes are on the crystal's structure and ground state.", "Its volume ends 8% smaller than in the measured structure from which it began. The calculation leaves out thermal and zero-point expansion."]}, "run_times": {"this_property": ["HSE06 single point with band energies (62 atoms, 12 k-points, bands at 7 k-points): 24 s on 16 vCPUs (AMD EPYC).", "r²SCAN single point, 2 runs (62 atoms): 7 s (24 k-points) and 16 s (96 k-points) on 16 vCPUs (AMD EPYC).", "r²SCAN single point with band energies, 3 runs (62 atoms, 24 k-points): from 10 s (bands at 15 k-points) to 22 s (bands at 102 k-points) on 16 vCPUs (AMD EPYC), summing to 44 s.", "r²SCAN+SOC single point with band energies (62 atoms, 24 k-points, with a search for the band edges over many further k-points): 28 s on 16 vCPUs (AMD EPYC).", "Together these used 32 vCPU-minutes.", "Of these, the runs added for a study of the band edges with spin–orbit coupling (methods run: r²SCAN, r²SCAN+SOC) used 25 vCPU-minutes.", "A calculation may also rest on runs that weren't added for it."]}}